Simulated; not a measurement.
{"formula": "Ga7Al5", "space_group": "C2/m", "property": "Bader charges", "method": {"name": "r²SCAN, with Bader's analysis of the density", "program": "our DFT code", "known_error": "In our tests on over 100 crystals, our DFT code's and VASP's mean charges of an element differed by 0.01 e in the median, and by about 0.3 e at most, in perchlorates, where our DFT code's match a calculation with all the electrons."}, "notes": ["Sites are numbered by element in the order of the structure's list, and are given only where an element's atoms differ by 0.05 e or more.", "A Bader charge is not an oxidation state: in a salt it's usually smaller, and in an alloy it also counts how the atoms share the space.", "Our own script averages the atoms' charges, and gives any maximum of the density on a bond between two like atoms of a non-metal or metalloid to those atoms.", "Electrons between the atoms, as in an electride, count as an atom's unless the density has a maximum there."], "structure": {"cell": {"a": 14.628, "b": 2.92, "c": 10.545, "beta": 116.11}, "sites": [["Ga", "2a", 0, 0, 0], ["Ga", "4i", 0.1405, 0, 0.7575], ["Ga", "4i", 0.167, 0, 0.5084], ["Ga", "4i", 0.4704, 0, 0.7487], ["Al", "2d", 0, 0.5, 0.5], ["Al", "4i", 0.1924, 0, 0.2513], ["Al", "4i", 0.3325, 0, 0.9955]], "relaxed_in": "r²SCAN", "starting_structure": "a calculated one from the Alexandria database"}, "values": {"mean_charges_e": {"Ga": -0.34, "Al": 0.48}, "charges_of_unlike_sites_e": {"Ga1": -0.36, "Ga2": -0.4, "Ga3": -0.31, "Ga4": -0.3, "Al1": 0.6, "Al2": 0.5, "Al3": 0.4}, "mean_basin_volumes_Å3": {"Ga": 18.5, "Al": 14.6}}, "ground_state": {"method": "r²SCAN", "program": "our DFT code", "energy_above_hull_meV_per_atom": 113, "magnetic_order": "none"}, "run_times": {"this_property": ["Our DFT code, r²SCAN single point with Bader charges (12 atoms, 432 k-points): 12 s on 16 vCPUs (AMD EPYC)."]}}